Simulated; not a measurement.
{"formula": "PtAu3", "space_group": "R-3m", "property": "optical response and colour of a metal", "method": {"name": "r²SCAN", "program": "dft", "known_error": "In our tests on 21 metals, its reflectance near 633 nm missed the measured one by 4 percentage points in the median, but by 19 to 28 in copper, TiN and AuAl₂, and in an earlier test by 38 in VN."}, "notes": ["The spectrum is that of independent particles, without local fields or spin–orbit coupling. The free electrons' damping isn't calculated, but taken as 0.1 eV. The transitions between bands are smeared by 0.1 eV, and their lifetimes, which would smooth peaks and dips, are left out.", "A reflectance is a flat surface's at normal incidence, and the colour is that of its mirror reflection in daylight. They and ε are means over polarisations. The film is free-standing and has that mean ε, and the sunlight is AM1.5G. The sphere is far smaller than the wavelength, and a value for a range is a mean over photon energy.", "r²SCAN puts the filled d bands of Au too high, so any transitions from them begin too low, in a true metal by some tenths of an eV.", "The lowest plasmon is taken as the first energy at which ε₁ rises through zero with an ε₂ under 2, or under 5 if that zero is sharp. The strongest peak of energy loss can lie far higher. Over 8 eV ε₁ often grazes zero, so the plasmon can be many eV wide, and another zero could have counted. Its energy hasn't been tested against measurement."], "values": {"unscreened_plasma_energy_of_free_electrons_eV": 7.27, "least_unscreened_plasma_energy_over_polarisations_eV": 6.76, "polarisation_of_plasmon_and_onset": "across c", "lowest_plasmon_eV": 23.76, "interband_onset_eV": null, "reflectance_percent": {"450 nm": 55, "550 nm": 62, "633 nm": 64, "650 nm": 65}, "permittivity_at_633_nm": {"ε1": -9.3, "ε2": 14}, "interband_ε2": {"0.5 eV": 85, "0.75 eV": 35, "1 eV": 19, "1.25 eV": 16, "1.5 eV": 14, "2 eV": 14, "3 eV": 8.6, "5 eV": 5.5}, "plasmonic_quality_−ε1/ε2_at_633_nm": 0.65, "colour_CIELAB": {"L*": 83, "a*": 0, "b*": 6, "C*": 6}, "sunlight_absorbed_by_an_opaque_piece_percent": 28, "daylight_through_a_10_nm_film_percent": 30, "width_of_hyperbolic_range_eV": 0.0, "absorption_of_a_small_sphere_in_water_um2_per_um3": {"400 to 700 nm": 22, "700 to 1350 nm": 3.9}, "mean_interband_ε2_from_800_to_2500_nm": 28}, "structure": {"cell": {"a": 2.862, "c": 28.552}, "sites": [["Pt", "3a", 0, 0, 0], ["Au", "3b", 0, 0, 0.5], ["Au", "6c", 0, 0, 0.2515]], "relaxed_in": "r²SCAN", "starting_structure": "a calculated one from the Alexandria database"}, "ground_state": {"method": "r²SCAN", "program": "dft", "energy_above_hull_meV_per_atom": 10, "magnetic_order": "none"}, "notes_on_the_results": {"notes": ["The DFT code found the electrons' ground state again for the spectrum, with its own PAW datasets, at the structure that an earlier build had relaxed. The spectrum's ε₁ includes, at each photon energy, the part from the empty bands above those that are summed, and from the atoms' cores where their datasets allow that.", "The free electrons' plasma energy is 7.27 eV (7.5 across c and 6.8 along c). The plasmon is given for light polarised across c, where the crystal conducts best. That polarisation's ε₁ first rises through zero at 5.33 eV, but with an ε₂ of 4.8 that is too damped to count as a plasmon. With such a loss a zero counts only if its width is under a fifth of its energy, and this one's width is more than that energy. The lowest zero that is sharp, or has little loss, is the plasmon at 23.76 eV.", "For light polarised across c, the ε₂ of the transitions between bands is already over 1 at 0.3 eV, the lowest energy that is looked at, so no onset is given. A clear window, in which it stays under 1 just above the plasmon, is looked for only where the plasmon lies under 5 eV.", "At 633 nm, depending on the polarisation, it reflects 62% across c and 69% along c, a contrast of 6 points by the unrounded values.", "The absorption of a small sphere of it in water has no strong, clear peak between 0.5 and 5 eV, but rises to 72 μm² per μm³ by 5 eV. The sphere's plasmon needs ε₁ near −3.5 and a small ε₂.", "From 4.72 eV to 5.00 eV, ε₁ is negative for one polarisation and positive for another, and that is the widest of several such stretches. But to count as hyperbolic it has to be larger in size than ε₂ in both, and no such range is 0.05 eV wide. Within that stretch it comes nearest at 4.88 eV, where ε is −0.58 + 5.5i across c and 0.34 + 5.7i along c."]}, "run_times": {"this_property": ["r²SCAN single point with independent-particle optics (4 atoms, 1,024 k-points, 28 empty bands, k·p interpolation between the k-points): 55 s on 16 vCPUs (Intel Xeon)."]}}